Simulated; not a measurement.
{"series": "Exchange of OtBu in Al(OtBu)3 with a co-reactant, in the gas", "what_changes": "the co-reactant", "about": "These values are gathered from the members' own records, and the series may have further members that aren't given here. A pair of members is compared in the methods that have both. The methods disagree on it if two put it in opposite orders, each by more than any stated margin, and it's otherwise too close to tell if one is within that margin. Signs are counted likewise. A percentage is null where the mean size is within the margin. Agreement between methods doesn't show that they're right.", "quantities": [{"quantity": "the reaction's enthalpy at 298 K, in kJ/mol", "methods_and_checks": ["Single points, in Gaussian bases, on PBE0-D3(BJ) structures, with shared vibrational and spin–orbit terms. CCSD(T) is in a triple-zeta basis, with MP2's correction to quadruple zeta. A member may never have been made. The check that follows covers only the members that are marked as within it. On 30 measured exchange enthalpies (nearly all the mean, per ligand, of replacing all of a centre's halides, methyls or hydrides with HF or water), ωB97M-V is off by a mean of 5 kJ/mol (11%), and passes the marks that were set beforehand."], "members": [{"member": "HF, which leaves F on the centre and gives H–OtBu", "ωB97M-V": -39.7, "PBE0-D3(BJ)": -39.6, "r²SCAN-D4": -43.5, "ωB97M(2)": -40.3, "CCSD(T)": -40.4}, {"member": "NH3, which leaves NH2 on the centre and gives H–OtBu", "ωB97M-V": 50.9, "PBE0-D3(BJ)": 48.1, "r²SCAN-D4": 51.3, "ωB97M(2)": 51.1, "CCSD(T)": 51.8}, {"member": "H2O, which leaves OH on the centre and gives H–OtBu", "ωB97M-V": 4.8, "PBE0-D3(BJ)": 4.2, "r²SCAN-D4": 3.1, "ωB97M(2)": 4.0, "CCSD(T)": 4.7}, {"member": "H2S, which leaves SH on the centre and gives H–OtBu", "ωB97M-V": 30.1, "PBE0-D3(BJ)": 20.2, "r²SCAN-D4": 27.4, "ωB97M(2)": 28.2, "CCSD(T)": 30.4}], "agreement": {"margin": 4.0, "all methods": {"on_each_member's_sign": {"agree": 3, "disagree": 0, "too_close_to_tell": 1}, "on_each_pair's_order": {"agree": 6, "disagree": 0}}, "PBE0-D3(BJ) against ωB97M-V": {"on_each_member's_sign": {"agree": 4, "disagree": 0}, "on_each_pair's_order": {"agree": 6, "disagree": 0}, "mean_difference": -3.3, "mean_absolute_difference_as_percent_of_the_mean_size": 10.7, "mean_absolute_difference_in_changes_between_members_as_percent_of_their_mean_size": 10.8}, "r²SCAN-D4 against ωB97M-V": {"on_each_member's_sign": {"agree": 3, "disagree": 0, "too_close_to_tell": 1}, "on_each_pair's_order": {"agree": 6, "disagree": 0}, "mean_difference": -1.95, "mean_absolute_difference_as_percent_of_the_mean_size": 6.9, "mean_absolute_difference_in_changes_between_members_as_percent_of_their_mean_size": 4.6}, "ωB97M(2) against ωB97M-V": {"on_each_member's_sign": {"agree": 3, "disagree": 0, "too_close_to_tell": 1}, "on_each_pair's_order": {"agree": 6, "disagree": 0}, "mean_difference": -0.775, "mean_absolute_difference_as_percent_of_the_mean_size": 2.8, "mean_absolute_difference_in_changes_between_members_as_percent_of_their_mean_size": 2.2}, "CCSD(T) against ωB97M-V": {"on_each_member's_sign": {"agree": 4, "disagree": 0}, "on_each_pair's_order": {"agree": 6, "disagree": 0}, "mean_difference": 0.1, "mean_absolute_difference_as_percent_of_the_mean_size": 1.6, "mean_absolute_difference_in_changes_between_members_as_percent_of_their_mean_size": 1.8}}}, {"quantity": "the saddle point's enthalpy over the separate reactants at 298 K, in kJ/mol", "methods_and_checks": ["Single points, in Gaussian bases, on PBE0-D3(BJ) structures, with shared vibrational and spin–orbit terms. CCSD(T) is in a triple-zeta basis, with MP2's correction to quadruple zeta. A member may never have been made. The check that follows covers only the members that are marked as within it. A check on 9 measured activation energies (of β-hydride elimination from alkyls of B, Al and Ga, and of the decay of SiH4, Si2H6 and GeH4) missed its marks, as only 5 gave a saddle in PBE0. With ωB97M-V added for such saddles, 9 of the same cases give one, and ωB97M-V is off by a mean of 10 kJ/mol (6.3%), and most on Si2H6, whose saddle lies under its products. Its changes between like molecules are 83% off, and too few are clear for a verdict. Any complex of the two reactants isn't calculated here. Where a Lewis acid meets a base such as NH3 or H2O, the barrier from their complex can be higher by 100 kJ/mol or more."], "members": [{"member": "NH3, which leaves NH2 on the centre and gives H–OtBu", "note": "The saddle lies below the separate reactants, which first bind to each other. In enthalpy the saddle lies below the separate products, so parting those takes more than this barrier.", "ωB97M-V": -34.5, "PBE0-D3(BJ)": -44.4, "r²SCAN-D4": -44.9, "ωB97M(2)": -30.3, "CCSD(T)": -31.8}, {"member": "H2O, which leaves OH on the centre and gives H–OtBu", "note": "The saddle lies below the separate reactants, which first bind to each other. In enthalpy the saddle lies below the separate products, so parting those takes more than this barrier.", "ωB97M-V": -62.5, "PBE0-D3(BJ)": -69.1, "r²SCAN-D4": -74.3, "ωB97M(2)": -57.8, "CCSD(T)": -59.5}, {"member": "H2S, which leaves SH on the centre and gives H–OtBu", "note": "The saddle lies below the separate reactants, which first bind to each other. In enthalpy the saddle lies below the separate products, so parting those takes more than this barrier.", "ωB97M-V": -23.4, "PBE0-D3(BJ)": -39.9, "r²SCAN-D4": -40.6, "ωB97M(2)": -21.1, "CCSD(T)": -21.0}], "agreement": {"margin": 4.0, "all methods": {"on_each_member's_sign": {"agree": 3, "disagree": 0}, "on_each_pair's_order": {"agree": 3, "disagree": 0}}, "PBE0-D3(BJ) against ωB97M-V": {"on_each_member's_sign": {"agree": 3, "disagree": 0}, "on_each_pair's_order": {"agree": 3, "disagree": 0}, "mean_difference": -11.0, "mean_absolute_difference_as_percent_of_the_mean_size": 27.4, "mean_absolute_difference_in_changes_between_members_as_percent_of_their_mean_size": 25.3}, "r²SCAN-D4 against ωB97M-V": {"on_each_member's_sign": {"agree": 3, "disagree": 0}, "on_each_pair's_order": {"agree": 3, "disagree": 0}, "mean_difference": -13.1, "mean_absolute_difference_as_percent_of_the_mean_size": 32.7, "mean_absolute_difference_in_changes_between_members_as_percent_of_their_mean_size": 17.4}, "ωB97M(2) against ωB97M-V": {"on_each_member's_sign": {"agree": 3, "disagree": 0}, "on_each_pair's_order": {"agree": 3, "disagree": 0}, "mean_difference": 3.73, "mean_absolute_difference_as_percent_of_the_mean_size": 9.3, "mean_absolute_difference_in_changes_between_members_as_percent_of_their_mean_size": 6.1}, "CCSD(T) against ωB97M-V": {"on_each_member's_sign": {"agree": 3, "disagree": 0}, "on_each_pair's_order": {"agree": 3, "disagree": 0}, "mean_difference": 2.7, "mean_absolute_difference_as_percent_of_the_mean_size": 6.7, "mean_absolute_difference_in_changes_between_members_as_percent_of_their_mean_size": 1.5}}}]}